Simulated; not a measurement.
{"formula": "Ti4SnO10", "space_group": "P-1", "property": "refractive index and optical absorption", "method": {"name": "r²SCAN by independent particles, moved to HSE06's gap, without excitons, local fields, phonons or spin–orbit coupling", "program": "dft", "known_error": "In our tests on 54 crystals with direct gaps over 1.2 eV, it missed the refractive index measured below the gap by 3% on average, while Abbe numbers were about a quarter too high, and absorption near the edge was often only half the measured."}, "notes": ["The onsets share the error of HSE06's gap. In our tests on 25 oxides of early transition metals to which it gave 2 to 4 eV, HSE06 missed the measured gap, mostly an edge of absorption, by 0.4 eV on average, and was usually too wide.", "The remaining notes are on the crystal's structure and ground state.", "The gap in r²SCAN is typically 20 to 30% too narrow, by our tests."], "values": {"refractive_index_at_long_wavelengths": 2.32, "electronic_permittivity": 5.38, "refractive_index_at_589_nm": 2.41, "refractive_index_at_589_nm_by_polarisation": {"at 49° from b": 2.33, "at 39° from a": 2.37, "at 19° from c": 2.53}, "birefringence_at_long_wavelengths": 0.185, "birefringence_at_589_nm": 0.199, "abbe_number": 19, "onset_of_direct_absorption_at_1_per_μm_eV": 3.99, "onset_above_band_gap_eV": 0.53, "onset_of_direct_absorption_at_10_per_μm_eV": 4.42, "direct_absorption_at_589_nm_per_μm": 0, "efficiency_of_an_ideal_solar_cell_0.5_μm_thick_by_direct_absorption_percent": 0.2}, "structure": {"cell": {"a": 4.641, "b": 5.525, "c": 12.885, "alpha": 101.91, "beta": 90.05, "gamma": 90.03}, "sites": [["Ti", "1a", 0, 0, 0], ["Ti", "1e", 0.5, 0.5, 0], ["Ti", "2i", 0.0006, 0.5774, 0.4009], ["Ti", "2i", 0.4835, 0.9136, 0.5986], ["Ti", "2i", 0.4972, 0.2968, 0.1996], ["Sn", "2i", 0.0023, 0.7988, 0.2011], ["O", "2i", 0.1949, 0.3458, 0.4625], ["O", "2i", 0.1959, 0.1449, 0.6542], ["O", "2i", 0.2004, 0.5324, 0.265], ["O", "2i", 0.1998, 0.7443, 0.0555], ["O", "2i", 0.1988, 0.9362, 0.8642], ["O", "2i", 0.3018, 0.2481, 0.0624], ["O", "2i", 0.2985, 0.6488, 0.6614], ["O", "2i", 0.3084, 0.8442, 0.4604], ["O", "2i", 0.3179, 0.0449, 0.2625], ["O", "2i", 0.3171, 0.4443, 0.8607]], "relaxed_in": "r²SCAN", "starting_structure": "a calculated one from the Materials Project"}, "ground_state": {"method": "r²SCAN", "program": "dft", "energy_above_hull_meV_per_atom": 30, "magnetic_order": "none"}, "notes_on_the_results": {"notes": ["Every transition is moved up by 1.16 eV, which makes the least direct gap 3.45 eV, as in HSE06. That is also its band gap.", "The transition across r²SCAN's least direct gap, at Γ, is forbidden or nearly so: its Kane energy 2|p|²/m is under 0.01 eV. The first transition at that point whose mean Kane energy is 1 eV or more lies 1.23 eV higher.", "Direct absorption that is under 1 per μm, but can still matter in a thick piece, begins at the least direct gap of 3.45 eV.", "Some polarisation reaches 1 per μm at 3.90 eV, and at 4.15 eV all of them do, a spread of 0.25 eV. The first polarisation lies at 14° from c and the last at 43° from b, 88° apart.", "Up to 10 eV, the mean ε₂, smoothed, has peaks of 8.9 at 5.2 eV and 7.1 at 8.7 eV."]}, "run_times": {"this_property": ["HSE06 single point with band energies (30 atoms, 32 k-points, bands at 4 k-points): 2.4 min on 16 vCPUs (AMD EPYC).", "r²SCAN single point with independent-particle optics, 2 runs (30 atoms, 50 k-points): 48 s (1 k-point for the optics, 80 empty bands) and 25 min (117 empty bands) on 4 vCPUs.", "Together these used 2.3 vCPU-hours."]}}